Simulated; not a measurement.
{"series": "Permittivity and gap: perovskite BaTiO₃ with 1 Bi for Ba in 8 formula units, made neutral, in the lowest arrangement found, stress-free", "what_changes": "what makes it neutral", "about": "These values are gathered from the members' own records, and the series may have further members that aren't given here. A pair of members is compared in the methods that have both. The methods disagree on it if two put it in opposite orders, each by more than any stated margin, and it's otherwise too close to tell if one is within that margin. Signs are counted likewise. A percentage is null where the mean size is within the margin. Agreement between methods doesn't show that they're right.", "quantities": [{"quantity": "1000 over the mean static permittivity", "methods_and_checks": ["DFT in VASP at 0 K, in small ordered cells, from structures that the learned potential PET-MAD proposed. Each functional has its own relaxations. A ferroelectric cell's permittivity is that of one frozen domain. So a dopant or strain that makes it more polar can lower it here, and yet raise it at room temperature, by bringing the Curie point nearer. No such permittivity has a check against measurements. Of the checks against measurements that bear on such cells, r²SCAN+rVV10 passed 2 and missed 3, as the members' records say. It missed the check of changes with doping and alloying. A doped cell is one arrangement in one shape of cell, either of which can decide the sign of a change."], "members": [{"member": "1 K for Ba", "note": "By formal charges, its ions' shifts give a polarisation in µC/cm² of 35.2 in r²SCAN+rVV10, 34.8 in PBEsol and 28.8 in the LDA. Its own record lists a doubt.", "r²SCAN+rVV10": 3.0, "PBEsol": 2.7, "LDA": 3.5}, {"member": "1 Li for Ba", "note": "As the cell repeats, its added Li and Bi atoms form endless rows of sites under 4 Å apart. By formal charges, its ions' shifts give a polarisation in µC/cm² of 41.8 in r²SCAN+rVV10, 41.6 in PBEsol and 36.2 in the LDA. Its own record lists a doubt.", "r²SCAN+rVV10": 9.1, "PBEsol": 8.7, "LDA": 9.0}, {"member": "1 Na for Ba", "note": "By formal charges, its ions' shifts give a polarisation in µC/cm² of 36 in r²SCAN+rVV10, 35.1 in PBEsol and 30 in the LDA. Its own record lists a doubt.", "r²SCAN+rVV10": 3.0, "PBEsol": 3.9, "LDA": 3.1}], "agreement": {"margin": 0.3, "all methods": {"on_each_member's_sign": {"agree": 3, "disagree": 0}, "on_each_pair's_order": {"agree": 2, "disagree": 1}}, "PBEsol against r²SCAN+rVV10": {"on_each_member's_sign": {"agree": 3, "disagree": 0}, "on_each_pair's_order": {"agree": 2, "disagree": 0, "too_close_to_tell": 1}, "mean_difference": 0.0667, "mean_absolute_difference_as_percent_of_the_mean_size": 10.6, "mean_absolute_difference_in_changes_between_members_as_percent_of_their_mean_size": 21.3}, "LDA against r²SCAN+rVV10": {"on_each_member's_sign": {"agree": 3, "disagree": 0}, "on_each_pair's_order": {"agree": 2, "disagree": 0, "too_close_to_tell": 1}, "mean_difference": 0.167, "mean_absolute_difference_as_percent_of_the_mean_size": 4.6, "mean_absolute_difference_in_changes_between_members_as_percent_of_their_mean_size": 9.8}}}, {"quantity": "the permittivity between fields of ±1 MV/cm along the most polarisable axis", "methods_and_checks": ["DFT in VASP at 0 K, in small ordered cells, from structures that the learned potential PET-MAD proposed. Each functional has its own relaxations. Of the checks against measurements that bear on such cells, r²SCAN+rVV10 passed none and missed 1, as the members' records say. A doped cell is one arrangement in one shape of cell, either of which can decide the sign of a change."], "members": [{"member": "1 K for Ba", "note": "Its own record lists a doubt.", "r²SCAN+rVV10": 134.0, "PBEsol": 142.0, "LDA": 157.0}, {"member": "1 Li for Ba", "note": "As the cell repeats, its added Li and Bi atoms form endless rows of sites under 4 Å apart. Its own record lists a doubt.", "r²SCAN+rVV10": 104.0, "PBEsol": 110.0, "LDA": 116.0}, {"member": "1 Na for Ba", "note": "The field switches it in r²SCAN+rVV10 and PBEsol. Its own record lists a doubt.", "r²SCAN+rVV10": 133.0, "PBEsol": 143.0, "LDA": 149.0}], "agreement": {"margin": 4.0, "all methods": {"on_each_member's_sign": {"agree": 3, "disagree": 0}, "on_each_pair's_order": {"agree": 2, "disagree": 0, "too_close_to_tell": 1}}, "PBEsol against r²SCAN+rVV10": {"on_each_member's_sign": {"agree": 3, "disagree": 0}, "on_each_pair's_order": {"agree": 2, "disagree": 0, "too_close_to_tell": 1}, "mean_difference": 8.0, "mean_absolute_difference_as_percent_of_the_mean_size": 6.5, "mean_absolute_difference_in_changes_between_members_as_percent_of_their_mean_size": 13.3}, "LDA against r²SCAN+rVV10": {"on_each_member's_sign": {"agree": 3, "disagree": 0}, "on_each_pair's_order": {"agree": 2, "disagree": 0, "too_close_to_tell": 1}, "mean_difference": 17.0, "mean_absolute_difference_as_percent_of_the_mean_size": 13.7, "mean_absolute_difference_in_changes_between_members_as_percent_of_their_mean_size": 36.7}}}, {"quantity": "the gap, in eV", "methods_and_checks": ["DFT in VASP at 0 K, in small ordered cells, from structures that the learned potential PET-MAD proposed. Each functional has its own relaxations, but for the hybrids and any G₀W₀, which are on the r²SCAN+rVV10 structures. Of the checks against measurements that bear on such cells, HSE06 passed 1 and missed none, as the members' records say. A doped cell is one arrangement in one shape of cell, either of which can decide the sign of a change."], "members": [{"member": "1 K for Ba", "note": "Its own record lists a doubt.", "r²SCAN+rVV10": 2.18, "PBEsol": 1.83, "LDA": 1.82, "HSE06": 3.35, "dielectric-dependent hybrid": 3.33}, {"member": "1 Li for Ba", "note": "As the cell repeats, its added Li and Bi atoms form endless rows of sites under 4 Å apart. Its own record lists a doubt.", "r²SCAN+rVV10": 2.28, "PBEsol": 1.91, "LDA": 1.89, "HSE06": 3.45, "dielectric-dependent hybrid": 3.46}, {"member": "1 Na for Ba", "note": "Its own record lists a doubt.", "r²SCAN+rVV10": 2.21, "PBEsol": 1.85, "LDA": 1.84, "HSE06": 3.38, "dielectric-dependent hybrid": 3.37}], "agreement": {"margin": 0.02, "all methods": {"on_each_member's_sign": {"agree": 3, "disagree": 0}, "on_each_pair's_order": {"agree": 2, "disagree": 0, "too_close_to_tell": 1}}, "PBEsol against r²SCAN+rVV10": {"on_each_member's_sign": {"agree": 3, "disagree": 0}, "on_each_pair's_order": {"agree": 2, "disagree": 0, "too_close_to_tell": 1}, "mean_difference": -0.36, "mean_absolute_difference_as_percent_of_the_mean_size": 16.2, "mean_absolute_difference_in_changes_between_members_as_percent_of_their_mean_size": 20.0}, "LDA against r²SCAN+rVV10": {"on_each_member's_sign": {"agree": 3, "disagree": 0}, "on_each_pair's_order": {"agree": 2, "disagree": 0, "too_close_to_tell": 1}, "mean_difference": -0.373, "mean_absolute_difference_as_percent_of_the_mean_size": 16.8, "mean_absolute_difference_in_changes_between_members_as_percent_of_their_mean_size": 30.0}, "HSE06 against r²SCAN+rVV10": {"on_each_member's_sign": {"agree": 3, "disagree": 0}, "on_each_pair's_order": {"agree": 3, "disagree": 0}, "mean_difference": 1.17, "mean_absolute_difference_as_percent_of_the_mean_size": 52.6, "mean_absolute_difference_in_changes_between_members_as_percent_of_their_mean_size": 0.0}, "dielectric-dependent hybrid against r²SCAN+rVV10": {"on_each_member's_sign": {"agree": 3, "disagree": 0}, "on_each_pair's_order": {"agree": 3, "disagree": 0}, "mean_difference": 1.16, "mean_absolute_difference_as_percent_of_the_mean_size": 52.3, "mean_absolute_difference_in_changes_between_members_as_percent_of_their_mean_size": 30.0}}}]}